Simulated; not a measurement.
{"formula": "Ti3MoRu", "space_group": "Cmcm", "property": "orbital make-up of the electronic states", "method": {"name": "r²SCAN, with Löwdin's projections of the states", "program": "our DFT code", "known_error": "In our tests on 61 crystals, our DFT code and VASP agreed within 0.05 eV on a centre and 1 point on a share nine times in ten, but another choice of orbitals often changes a share by 10 to 60% of itself, and typically moves a centre by 0.1 eV, or by 0.3 for an early metal's d and 0.7 for a metal's p."}, "notes": ["Our DFT code projects the states on free atoms' orbitals, made orthogonal by Löwdin's method, and our own script averages over energy, so counts and shares are approximate.", "A shell's centre is the mean energy of the middle 80% of its filled states, over all its element's atoms, and its marks are the means around their 10% and 90% points. Its count includes its share of the bonds, so a formally empty shell has one too.", "Energies are from the Fermi level, and states are counted down to −12 eV, or −17 for Ti 3d and Mo 4d. A shell may have gaps between its marks, so its centre is a mean and needn't be a level. Weight in a distant band can pull a mark far out, and the centre too.", "Densities of states are of both spins, and are converged to about 5%, except beside narrow peaks and in dips. Those at the Fermi level are averaged over about 0.1 eV, so beside a steep edge they take in its tail.", "The rest of the states lies in shells that aren't named, such as most elements' outer s, or in no orbital, as between the atoms. Most metals' empty p shells aren't projected on, so their neighbours' counts and shares take in part of that weight."], "caution": "The crystal's structure or ground state is in some doubt; see the notes after the results.", "structure": {"cell": {"a": 4.449, "b": 15.748, "c": 4.447}, "sites": [["Ti", "4c", 0, 0.0603, 0.25], ["Ti", "4c", 0, 0.2498, 0.25], ["Ti", "4c", 0, 0.4387, 0.25], ["Mo", "4c", 0, 0.8514, 0.25], ["Ru", "4c", 0, 0.6501, 0.25]], "relaxed_in": "r²SCAN", "starting_structure": "a calculated one from the Alexandria database"}, "values": {"filled_shells": {"Ti 3d": {"electrons_per_atom": 2.8, "centre_eV": -1.61, "lower_mark_eV": -3.4, "upper_mark_eV": -0.3}, "Mo 4d": {"electrons_per_atom": 5.6, "centre_eV": -1.65, "lower_mark_eV": -3.5, "upper_mark_eV": -0.4}, "Ru 4d": {"electrons_per_atom": 7.4, "centre_eV": -2.55, "lower_mark_eV": -3.6, "upper_mark_eV": -1.0}}, "states_at_the_fermi_level_per_eV_per_atom": 0.82, "mean_states_per_eV_per_atom_in_ranges_from_the_fermi_level": {"−1.5 to 0 eV": 1.3, "−0.3 to 0 eV": 1.06, "0 to 0.3 eV": 0.73, "0 to 1.5 eV": 0.62}, "shares_at_the_fermi_level_percent": {"Ti 3d": 52, "Mo 4d": 21, "Ru 4d": 11, "the rest": 16}, "states_at_the_fermi_level_per_eV_per_atom_of_its_element": {"Ti 3d": 0.71, "Mo 4d": 0.86, "Ru 4d": 0.47}}, "ground_state": {"method": "r²SCAN", "program": "our DFT code", "energy_above_hull_meV_per_atom": 48, "magnetic_order": "ferromagnetic", "kind_of_order_is_decided_in_this_method": false}, "notes_on_the_results": {"notes": ["Within 1.5 eV of the Fermi level the density of states, per eV and atom and averaged over about 0.1 eV, is highest (1.56) at −0.95 eV. It stays above half of that from −1.58 to +0.03 eV, which reaches beyond those 1.5 eV. Within 1.5 eV of the Fermi level it is lowest (0.35) at +0.95 eV.", "The remaining notes are on the crystal's structure and ground state.", "The magnetic order is undecided, since the lowest states are too close to rank with confidence. DFT often gives a metal weak moments that the real one lacks, so this one's may not be real."]}, "run_times": {"this_property": ["Our DFT code, r²SCAN single point with density of states (10 atoms, 8×8×8 k-mesh, 15×15×15 k-mesh for the density of states, spin-polarised): 82 s on 16 vCPUs (AMD EPYC)."]}}